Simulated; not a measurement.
{"material": "amorphous SiO₂/largely crystalline HfO₂ with an oxide layer of 75% Sm and 25% Ti", "family": "dipole layers between amorphous silica and largely crystalline hafnia", "design": {"dopant": "Ti", "codopant": "Sm", "share": 75}, "added_cations_1e14_per_cm2": {"Sm": 5.44, "Ti": 1.81}, "method": "Learned potentials made this structure. NEP89 quenched the two films, and PET-MAD relaxed them, and then, with every mass set to 25 u, melted the middle of the stack at 5000 K, held it at 3200 K for 4.5 ps, cooled it to 1400 K in 9 ps and then to 100 K, and relaxed it. r²SCAN in our DFT code at 500 eV (PAW, Γ point, dipole correction) then relaxed it for up to 12 steps, towards 0.12 eV/Å. Atoms tagged 0 stayed where the potentials put them, and those tagged 2 moved as one body. The undoped stacks' and crystalline oxides' values were calculated beforehand in our DFT code, with the same PAW files. A threshold shift is the vacuum step of a blank, which is the same stack with a layer of HfO₂, less this stack's. The learned potential is poor for open 4f shells, so it melted Y in place of Sm, and only the DFT relaxation tells the two apart. There Sm is trivalent, with its 4f electrons held in the core, so their levels are left out of the gap.", "check_against_measurements": "This method missed its check: for six elements, differences between mean shifts were 0.32 V off, where 0.25 was allowed and predicting no change gives 0.44. That supports a large change's direction, and not its size. The other quantities are unchecked. No measured shift was compared for Sm. Measured with Ti alone, in other stacks: about +0.25 V for 1 nm of its oxide (Maeng et al., Applied Physics Letters 96, 082905, 2010).", "limits": "There is no silicon channel, gate metal or fixed charge, and the layer was put at the interface by hand. The potentials have no explicit long-range electrostatics. PET-MAD's energies favour large dipoles more than r²SCAN's do, so it probably exaggerates differences between layers. The slab's free faces can set its gap. The melt's height is fixed by an assumed volume for each oxide, which the added thickness mostly repeats.", "note": "This is one small glass. Its step scatters from glass to glass by 0.6 to 1.2 V, depending on the layer, so only the mean of many is a prediction. A state's shares are as our DFT code divides it among the atoms, and another division would give other shares.", "caution": "Some of these results are doubtful; see the notes after them.", "zero_of_the_shifts": "The blank only adds HfO₂ to HfO₂, which should shift nothing, yet its vacuum step lies 0.26 ± 0.05 V from that of the stack with no layer, for an unknown cause. So the zero of these shifts is unsure by about that much, and those from the blank were mostly more negative than the measured ones.", "threshold_shift_of_all_cells_V": {"mean": -0.375, "standard_error": 0.073, "cells": 128, "mean_from_the_stack_with_no_layer": -0.11}, "r2SCAN": {"vacuum_step_hafnia_less_silica_eV": -2.183, "slab_gap_eV": 3.54, "highest_filled_state_shares": {"O": 0.95, "Si": 0.02, "Hf": 0.01, "Ti": 0.0, "Sm": 0.02}, "lowest_empty_state_shares": {"O": 0.25, "Si": 0.01, "Hf": 0.03, "Ti": 0.66, "Sm": 0.05}, "threshold_shift_V": 0.917, "largest_force_left_eV_per_angstrom": 0.112, "dopants": {"Sm": {"effective_coordination_number": 5.48, "oxygen_bond_angstrom": 2.304, "share_of_its_oxygens_on_Si": 0.31, "share_of_its_oxygens_on_Hf": 0.65}, "Ti": {"effective_coordination_number": 4.06, "oxygen_bond_angstrom": 1.846, "share_of_its_oxygens_on_Si": 0.67, "share_of_its_oxygens_on_Hf": 0.33}}, "Si_O_Si_bridges": 41, "oxygens_on_one_Si": 14, "O_O_bonds": 0}, "structure_from_the_learned_potentials": {"cell_angstrom": [10.5, 10.5, 29.0], "elements": "O O Si O O O O O O Si Si O Si Si Si O O O Si O O O Si O O O Si Si O O Si O O O Si O Si O O Si O O O O O Si O Si O Si Si O O Si Si Si O O O O O Si O O O O Si Si O O O O Hf O O Hf Hf O O Hf O O O Hf O O O O O O O O O Hf O O O Hf Hf O O Hf O Hf O O Hf O Hf O Hf O O O Hf O Hf Hf O O O O O Hf Hf O Hf Hf Hf Hf O O O O O O Hf O O O O Hf O O Ti Sm O O Sm O O O Sm Sm O O Sm O O O Sm O O Ti O", "tags": "011110111000001011111011111000010110111000100010011000110110111011010101211221211111222112112222112221111222212121111222221121121111112211222222111111111111111111111", "positions_angstrom": [[4.499, 5.243, 7.961], [1.854, 2.616, 9.765], [7.046, 5.353, 11.17], [6.552, 0.397, 12.095], [3.191, 7.966, 12.097], [5.368, 9.921, 7.791], [6.079, 4.738, 10.004], [1.624, 0.842, 12.486], [2.794, 8.024, 14.866], [0.792, 3.009, 8.612], [7.914, 2.068, 6.337], [8.447, 5.785, 8.471], [2.76, 0.124, 5.597], [0.438, 2.083, 5.827], [9.003, 9.455, 10.288], [2.792, 8.955, 5.184], [3.607, 5.836, 13.908], [9.752, 0.175, 13.259], [2.725, 7.164, 13.473], [9.292, 8.294, 9.195], [9.361, 3.245, 16.174], [0.823, 3.657, 5.442], [4.034, 8.21, 10.734], [5.605, 1.205, 9.776], [7.52, 9.993, 9.74], [10.23, 10.421, 10.655], [2.292, 3.671, 10.941], [3.788, 9.513, 7.985], [1.086, 4.467, 7.893], [6.609, 2.054, 5.332], [2.963, 7.455, 6.014], [4.322, 6.82, 9.988], [4.731, 3.863, 5.707], [8.482, 4.478, 11.224], [4.628, 5.304, 9.564], [4.02, 1.155, 5.179], [8.931, 4.316, 14.931], [1.192, 6.706, 13.127], [5.489, 8.713, 11.245], [8.201, 5.135, 7.014], [9.337, 1.757, 5.584], [6.716, 5.608, 6.445], [10.084, 2.329, 11.747], [8.079, 3.522, 7.042], [2.84, 0.066, 7.216], [6.01, 0.874, 8.207], [8.719, 5.627, 15.819], [5.057, 2.26, 5.865], [9.622, 5.495, 6.244], [9.06, 3.034, 10.711], [6.291, 1.784, 11.156], [3.342, 8.028, 7.492], [1.396, 0.926, 5.137], [5.08, 5.308, 6.432], [2.193, 2.002, 13.495], [8.836, 6.798, 9.688], [7.493, 1.018, 7.528], [2.601, 3.191, 12.449], [4.0, 4.997, 18.015], [1.676, 6.366, 6.031], [3.571, 4.404, 10.35], [6.783, 9.584, 11.145], [9.821, 3.136, 9.292], [4.261, 6.503, 5.634], [3.522, 9.31, 9.622], [1.052, 4.67, 11.138], [0.707, 5.04, 6.381], [0.05, 0.785, 12.056], [0.707, 1.94, 7.409], [7.829, 8.112, 14.755], [5.08, 1.998, 7.478], [5.602, 2.829, 12.094], [9.085, 4.709, 22.324], [5.549, 10.231, 20.208], [5.501, 8.111, 16.603], [3.833, 2.122, 23.43], [7.333, 2.123, 23.432], [9.059, 4.924, 20.139], [5.582, 6.071, 23.805], [5.623, 8.91, 18.405], [10.494, 10.294, 18.166], [4.111, 10.251, 18.038], [7.669, 7.505, 18.01], [7.466, 2.022, 15.922], [0.329, 8.846, 22.048], [9.086, 3.267, 23.854], [3.833, 8.845, 22.045], [7.324, 4.796, 18.207], [7.341, 10.049, 18.328], [3.837, 6.123, 21.846], [5.768, 5.627, 15.556], [7.467, 2.267, 17.96], [7.327, 8.844, 22.047], [9.078, 9.958, 22.331], [7.331, 6.125, 21.846], [9.079, 0.823, 23.804], [0.225, 4.927, 18.214], [0.182, 6.242, 19.722], [5.581, 9.961, 22.334], [7.338, 3.595, 22.038], [2.082, 3.264, 23.848], [9.116, 8.884, 18.705], [5.678, 7.45, 19.795], [5.577, 3.573, 18.207], [9.009, 7.457, 20.145], [0.334, 6.126, 21.845], [5.586, 4.711, 22.323], [5.582, 0.826, 23.81], [0.33, 7.368, 23.434], [9.069, 10.216, 20.256], [3.832, 7.369, 23.434], [5.583, 4.937, 20.142], [9.077, 8.513, 23.859], [8.224, 8.997, 11.74], [9.133, 3.65, 18.316], [3.436, 7.61, 18.354], [7.358, 6.215, 19.702], [0.332, 2.122, 23.428], [2.081, 6.069, 23.801], [3.836, 3.593, 22.036], [2.081, 0.822, 23.801], [0.329, 0.874, 21.845], [9.105, 0.689, 15.786], [7.335, 1.049, 19.72], [7.328, 7.369, 23.435], [6.341, 0.553, 15.274], [3.985, 6.226, 19.69], [2.081, 9.956, 22.329], [0.358, 1.087, 19.707], [7.221, 6.882, 16.04], [2.105, 5.339, 20.097], [9.129, 2.244, 19.824], [2.099, 10.196, 20.007], [9.86, 4.641, 13.674], [3.839, 0.874, 21.847], [2.081, 8.512, 23.857], [3.827, 1.048, 19.692], [6.412, 5.544, 12.597], [7.329, 0.875, 21.848], [0.334, 3.594, 22.034], [5.578, 8.516, 23.863], [2.085, 4.708, 22.323], [9.082, 6.071, 23.803], [5.584, 3.269, 23.849], [0.31, 1.397, 16.105], [3.969, 6.649, 16.086], [1.031, 2.287, 14.652], [7.569, 3.47, 14.485], [4.241, 1.051, 16.082], [3.772, 2.325, 18.023], [7.763, 2.125, 10.573], [5.577, 2.901, 16.3], [1.976, 9.263, 17.878], [5.282, 4.213, 13.757], [5.623, 2.226, 19.755], [9.955, 6.605, 10.834], [2.093, 3.702, 18.442], [7.45, 6.799, 10.525], [1.851, 0.419, 16.369], [3.579, 1.83, 14.278], [7.931, 10.007, 13.991], [2.067, 2.245, 20.012], [0.394, 7.759, 18.442], [0.059, 5.642, 12.253], [0.403, 2.314, 17.899]]}, "structure_after_r2SCAN": {"cell_angstrom": [10.5, 10.5, 29.0], "elements": "O O Si O O O O O O Si Si O Si Si Si O O O Si O O O Si O O O Si Si O O Si O O O Si O Si O O Si O O O O O Si O Si O Si Si O O Si Si Si O O O O O Si O O O O Si Si O O O O Hf O O Hf Hf O O Hf O O O Hf O O O O O O O O O Hf O O O Hf Hf O O Hf O Hf O O Hf O Hf O Hf O O O Hf O Hf Hf O O O O O Hf Hf O Hf Hf Hf Hf O O O O O O Hf O O O O Hf O O Ti Sm O O Sm O O O Sm Sm O O Sm O O O Sm O O Ti O", "tags": "011110111000001011111011111000010110111000100010011000110110111011010101211221211111222112112222112221111222212121111222221121121111112211222222111111111111111111111", "positions_angstrom": [[4.499, 5.243, 7.961], [1.879, 2.648, 9.756], [7.09, 5.394, 11.14], [6.724, 0.422, 11.985], [3.25, 8.132, 12.138], [5.368, 9.921, 7.791], [6.139, 4.805, 9.953], [1.75, 0.975, 12.161], [2.66, 8.066, 14.923], [0.792, 3.009, 8.612], [7.914, 2.068, 6.337], [8.447, 5.785, 8.471], [2.76, 0.124, 5.597], [0.438, 2.083, 5.827], [9.067, 9.505, 10.066], [2.792, 8.955, 5.184], [3.51, 5.944, 13.773], [10.128, -0.068, 13.099], [2.648, 7.302, 13.438], [9.313, 8.299, 9.029], [9.443, 3.073, 15.922], [0.823, 3.657, 5.442], [4.074, 8.277, 10.736], [5.583, 1.117, 9.765], [7.565, 10.034, 9.577], [10.285, 10.49, 10.421], [2.343, 3.746, 10.871], [3.788, 9.513, 7.985], [1.086, 4.467, 7.893], [6.609, 2.054, 5.332], [2.963, 7.455, 6.014], [4.343, 6.858, 10.037], [4.731, 3.863, 5.707], [8.534, 4.522, 11.223], [4.679, 5.364, 9.545], [4.02, 1.155, 5.179], [9.023, 4.188, 14.717], [1.126, 6.902, 13.032], [5.558, 8.78, 11.178], [8.201, 5.135, 7.014], [9.337, 1.757, 5.584], [6.716, 5.608, 6.445], [9.968, 2.242, 11.752], [8.079, 3.522, 7.042], [2.84, 0.066, 7.216], [6.01, 0.874, 8.207], [8.748, 5.431, 15.677], [5.057, 2.26, 5.865], [9.622, 5.495, 6.244], [9.046, 3.054, 10.692], [6.319, 1.768, 11.062], [3.342, 8.028, 7.492], [1.396, 0.926, 5.137], [5.08, 5.308, 6.432], [2.251, 2.036, 13.292], [8.861, 6.836, 9.619], [7.493, 1.018, 7.528], [2.673, 3.336, 12.403], [4.101, 4.764, 17.766], [1.676, 6.366, 6.031], [3.647, 4.432, 10.318], [6.86, 9.625, 10.997], [9.844, 3.153, 9.306], [4.261, 6.503, 5.634], [3.518, 9.336, 9.622], [1.108, 4.748, 11.06], [0.707, 5.04, 6.381], [0.157, 0.75, 11.87], [0.707, 1.94, 7.409], [8.018, 7.839, 14.497], [5.08, 1.998, 7.478], [5.534, 2.767, 11.942], [9.135, 4.448, 22.041], [5.576, 9.954, 19.932], [5.567, 7.986, 16.319], [3.883, 1.862, 23.146], [7.383, 1.863, 23.148], [9.119, 4.658, 19.873], [5.632, 5.811, 23.521], [5.64, 8.659, 18.19], [10.529, 10.008, 17.854], [4.116, 9.978, 17.773], [7.697, 7.25, 17.755], [7.52, 1.907, 15.609], [0.379, 8.585, 21.765], [9.136, 3.006, 23.57], [3.883, 8.584, 21.762], [7.38, 4.53, 17.962], [7.378, 9.785, 18.074], [3.887, 5.863, 21.563], [5.802, 5.438, 15.387], [7.512, 2.017, 17.676], [7.377, 8.583, 21.763], [9.128, 9.697, 22.048], [7.381, 5.864, 21.563], [9.128, 0.563, 23.521], [0.229, 4.696, 17.925], [0.235, 5.986, 19.434], [5.631, 9.701, 22.051], [7.387, 3.334, 21.755], [2.132, 3.004, 23.564], [9.16, 8.614, 18.436], [5.748, 7.174, 19.552], [5.656, 3.301, 17.97], [9.06, 7.195, 19.874], [0.383, 5.865, 21.561], [5.636, 4.451, 22.04], [5.632, 0.566, 23.527], [0.38, 7.108, 23.151], [9.141, 9.942, 19.975], [3.881, 7.109, 23.151], [5.637, 4.659, 19.877], [9.127, 8.252, 23.575], [8.334, 9.023, 11.521], [9.172, 3.389, 18.082], [3.537, 7.397, 18.17], [7.417, 5.956, 19.43], [0.381, 1.861, 23.145], [2.131, 5.809, 23.517], [3.885, 3.333, 21.753], [2.131, 0.562, 23.518], [0.379, 0.614, 21.562], [9.163, 0.552, 15.534], [7.402, 0.799, 19.437], [7.378, 7.108, 23.152], [6.48, 0.387, 14.977], [4.05, 5.965, 19.45], [2.131, 9.696, 22.046], [0.423, 0.776, 19.406], [7.259, 6.702, 15.786], [2.154, 5.086, 19.808], [9.171, 1.968, 19.574], [2.128, 9.943, 19.749], [10.02, 4.625, 13.552], [3.889, 0.614, 21.564], [2.131, 8.252, 23.574], [3.852, 0.758, 19.407], [6.404, 5.524, 12.546], [7.378, 0.614, 21.564], [0.383, 3.334, 21.751], [5.628, 8.255, 23.58], [2.135, 4.448, 22.04], [9.132, 5.811, 23.519], [5.634, 3.008, 23.566], [0.331, 1.304, 15.794], [3.984, 6.449, 15.97], [1.076, 2.298, 14.414], [7.703, 3.343, 14.188], [4.368, 0.768, 15.768], [3.908, 2.049, 17.755], [7.71, 2.242, 10.409], [5.656, 2.738, 16.004], [1.982, 8.956, 17.275], [5.105, 4.105, 13.588], [5.697, 1.948, 19.507], [10.022, 6.666, 10.717], [2.148, 3.447, 18.068], [7.511, 6.844, 10.518], [1.877, 0.366, 16.045], [3.633, 1.82, 14.062], [8.169, 9.807, 13.79], [2.113, 1.981, 19.69], [0.42, 7.475, 18.139], [0.092, 5.717, 12.15], [0.377, 2.044, 17.645]]}, "notes_on_the_results": {"known_limit": "Where our DFT code holds a lanthanide's 4f shell in the core, it uses pslibrary's PAW files with an added f projector. That projector was set by agreement with VASP, so a repeat in VASP isn't wholly independent. "}, "run_times": ["melt and quench of 2 cells with the learned potential PET-MAD, 64 runs (165 atoms): 2,816 to 5,030 s each on 4 vCPUs (AMD EPYC, Intel Xeon).", "r²SCAN relaxation in our DFT code, 128 runs (165 atoms): 167 to 1,316 s each on 16 vCPUs (AMD EPYC, Intel Xeon).", "HSE06 single point in our DFT code, 4 runs (165 atoms): 504 to 948 s each on 16 vCPUs (AMD EPYC, Intel Xeon)."]}